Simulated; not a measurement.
{"material": "amorphous Al₆₈Lu₃₂ oxide", "nominal_atomic_percent": {"Al": 27.2, "Lu": 12.8, "O": 60.0}, "how_its_cells_were_made": "The learned potential PET-MAD-S 1.6 cooled 6 melts of about 100 atoms (starting temperature 3300 to 3900 K) at 73 to 86 K/ps, with its pressure corrected to DFT's, to 45% of their starting temperature, and then to 300 K in a few ps. VASP, in r²SCAN+rVV10 without spin, then relaxed each glass's atoms and volume at 0 K. Springs kept the hot anions from pairing. So fast a quench leaves more disorder than a real glass has, and the composition may really crystallise or unmix.", "cell": "Number 2 of 5. One cell's values scatter about the glass's.", "atoms_in_the_cell": {"Al": 27, "Lu": 13, "O": 60}, "structure": {"method": "A learned potential's quench, last relaxed in r²SCAN+rVV10 by our DFT code.", "cubic_cell_side_angstrom": 10.634, "positions_angstrom": {"Al": [[7.04, 9.26, 5.49], [0.67, 1.74, 2.15], [8.26, 9.69, 2.79], [3.65, 2.49, 9.32], [4.59, 3.66, 6.42], [7.27, 4.17, 1.46], [6.1, 4.54, 8.51], [4.74, 5.65, 4.06], [1.17, 8.46, 7.79], [7.45, 6.74, 2.91], [2.12, 7.46, 4.71], [6.72, 1.36, 6.75], [3.47, 6.89, 1.77], [3.07, 0.25, 7.69], [5.26, 10.04, 9.77], [6.06, 2.75, 4.26], [5.25, 9.28, 2.58], [9.87, 5.47, 4.81], [8.9, 5.52, 9.71], [0.0, 9.66, 0.58], [8.1, 2.66, 9.64], [6.33, 1.35, 1.67], [1.09, 6.51, 10.39], [10.42, 4.16, 0.96], [7.07, 6.13, 5.95], [0.95, 3.44, 9.19], [3.74, 5.64, 9.45]], "Lu": [[8.36, 9.02, 8.47], [2.76, 3.98, 1.37], [0.24, 7.46, 2.59], [6.3, 7.47, 10.63], [1.23, 2.59, 5.6], [4.06, 0.31, 4.85], [8.92, 2.19, 3.76], [1.86, 5.59, 6.95], [10.5, 10.15, 5.25], [4.45, 7.89, 7.05], [3.24, 0.75, 1.51], [0.19, 0.65, 8.43], [9.08, 3.35, 6.96]], "O": [[5.33, 10.6, 1.01], [4.27, 0.7, 9.05], [3.98, 2.51, 0.44], [2.21, 7.93, 6.49], [9.72, 10.1, 9.8], [2.69, 4.2, 9.49], [1.9, 9.87, 8.52], [7.86, 4.35, 8.83], [4.85, 3.31, 8.24], [4.78, 7.96, 1.52], [9.73, 9.27, 2.03], [10.63, 5.09, 9.82], [0.8, 5.51, 1.51], [3.74, 6.05, 7.81], [8.73, 4.55, 0.57], [4.27, 9.96, 6.73], [2.88, 6.37, 0.18], [2.03, 1.91, 8.63], [9.97, 2.91, 2.11], [7.26, 10.34, 6.84], [0.51, 3.94, 7.45], [1.11, 0.33, 1.1], [10.15, 1.46, 6.53], [7.5, 2.33, 5.42], [6.06, 4.97, 6.82], [7.1, 8.43, 2.34], [3.82, 6.75, 5.05], [6.83, 5.86, 1.55], [6.78, 7.79, 6.51], [7.43, 2.03, 8.16], [6.99, 2.6, 0.46], [1.13, 6.96, 8.65], [6.44, 6.29, 4.28], [8.71, 5.55, 6.15], [4.09, 5.37, 2.45], [9.11, 6.36, 3.43], [5.18, 1.91, 5.96], [2.23, 0.74, 6.07], [5.48, 5.54, 9.81], [6.93, 9.55, 9.87], [0.9, 6.04, 5.01], [5.0, 4.06, 4.7], [5.77, 9.57, 4.32], [3.64, 9.99, 3.0], [2.33, 7.36, 2.92], [10.28, 9.25, 7.27], [1.04, 3.03, 0.38], [0.66, 8.03, 0.49], [0.8, 8.62, 4.34], [10.02, 3.71, 4.88], [8.52, 9.52, 4.54], [5.27, 1.64, 3.11], [4.76, 8.4, 9.23], [7.21, 3.45, 3.03], [7.77, 0.68, 2.44], [9.82, 2.51, 9.22], [8.24, 7.09, 9.51], [0.14, 1.1, 3.79], [2.87, 3.8, 6.19], [2.28, 2.33, 2.7]]}}, "density": {"method": "The volume that VASP's r²SCAN+rVV10 gave after the learned potential's quench.", "known_error": "It was 4% from the measured density (root mean square) in 45 oxide glasses and dense films.", "g_per_cm3": 5.47}, "thermal_conductivity": {"method": "Calculated by the harmonic theory of Allen and Feldman, in r²SCAN+rVV10 without spin, by our plane-wave PAW DFT code. That relaxed the cell's atoms again at its volume, to 0.003 eV/Å, and found its force constants by perturbation theory, at 500 eV and Γ. They were interpolated to 4×4×4 wavevectors, with the long-ranged forces of the Born charges. A mode's diffusivity sums its couplings to the others by the heat flux, and we gave that sum's delta function a Gaussian's standard deviation of 1.3 meV, which is four spacings of the lower half of the modes. The modes have Bose–Einstein statistics, and the structure is frozen at every temperature. Anharmonicity, the long free paths of sound waves, any electrons' heat and a film's interfaces are left out.", "known_error": "It usually reads low, and it failed its check on films. For about 55 bulk oxide glasses at room temperature, it gave a median 0.8 of the measured value, and 0.65 to 1.1 for eight in ten. About a quarter of those were measured as diffusivities, which we multiplied by our own heat capacities. For 19 oxide and nitride films the median was 0.8 too, but that range was 0.5 to 1.6, and it predicted the changes between one laboratory's films no better than assuming none. In–Zn and In–Ga–Zn oxides read 0.45 to 0.75, and no oxide of Hf or Zr could be checked. Other temperatures are nearly unchecked, and the cold values can be much lower still, as Si₃N₄'s was at 100 K.", "at_300_k_w_per_m_k": 0.905, "along_x_y_and_z_at_300_k_w_per_m_k": [0.868, 0.936, 0.912], "by_temperature_w_per_m_k": {"100 K": 0.374, "150 K": 0.564, "200 K": 0.713, "250 K": 0.824, "300 K": 0.905, "400 K": 1.01, "500 K": 1.07, "600 K": 1.11}}, "dielectric_response": {"method": "Perturbation theory in r²SCAN+rVV10 by our DFT code, on a shifted 2×2×2 mesh, with the ions' part from the harmonic modes at Γ. One soft mode can dominate that part in a cell.", "known_error": "These weren't themselves checked against measurements. In 356 oxide cells both constants were a median 2% above those of a method in VASP, whose static constant erred by about 25% against measured oxides. That one was 1.6 to 1.8 times too high for five of nine films with much La or Zr, and only 0.4 to 0.6 of the four highest measured constants, those of Nb₂O₅, SrTa₂O₆, LaLuO₃ and a bismuth borate.", "electronic_dielectric_constant": 3.16, "static_dielectric_constant": 11.1, "mean_born_charges_e": {"Al": 2.76, "Lu": 3.49, "O": -2.0}}, "notes_on_the_results": {"remarks": ["One melt gave no relaxation. The relaxation stalled."]}, "run_times": ["r²SCAN+rVV10 relaxation, perturbation theory with a field and Allen–Feldman sums in our DFT code (100 atoms): 562 s on 16 vCPUs (AMD EPYC)."]}